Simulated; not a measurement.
{"formula": "ZnVP2O7", "space_group": "P2_1/c", "property": "surface energy and band edges", "of": {"face": "(0 1 0)", "termination": "Zn, with V at 0.16 Å beneath it as cut"}, "method": {"name": "r²SCAN+U (U = 1 eV on V) on a slab, with HSE06 for the band edges that are marked so", "program": "dft", "known_error": "Magnets with a gap are untested, and on ten faces of other crystals ionisation energies were on average 0.8 eV too low in r²SCAN and 0.4 eV off in HSE06, and up to 1.7 and 1.1 too low. No slab in those tests had a U."}, "notes": ["The slab was started in the crystal's magnetic order, and no other was tried at the face.", "The band edges are the crystal's own, and leave out the face's states in the gap.", "The moments are sizes, for each element's outermost atoms, however deep those lie. Each is within a sphere whose radius is about 0.4 of its atom's shortest bond, so a change in that bond at the face changes the value by that alone.", "The cut breaks 6.8 V–O (2.12 to 2.24 Å) and 6.8 Zn–O (1.95 to 2.03 Å) bonds per nm², for the two new faces together.", "With a U, the d or f electrons at a face may have several states, and no other was sought.", "The slab is bare and stoichiometric. A learned potential (PET-OMat) chose its cut and starting positions, from which r²SCAN+U relaxed it, with its middle held. A reconstruction may have been missed.", "The remaining notes are on the crystal's structure and ground state.", "In our tests on oxides, the gap in r²SCAN with a U missed measured ones by 0.5 eV on average, and was about as often too wide as too narrow.", "r²SCAN+U can choose the wrong magnetic order, or give one to a crystal that really has none."], "caution": "The crystal's structure or ground state is in some doubt; see the notes after the results.", "structure": {"cell": {"a": 7.031, "b": 8.447, "c": 9.036, "beta": 113}, "sites": [["Zn", "4e", 0.1949, 0.0562, 0.3122], ["V", "4e", 0.2654, 0.0747, 0.8938], ["P", "4e", 0.0312, 0.7199, 0.9679], ["P", "4e", 0.4359, 0.7305, 0.2533], ["O", "4e", 0.0177, 0.0896, 0.6584], ["O", "4e", 0.0507, 0.6171, 0.402], ["O", "4e", 0.1226, 0.2244, 0.4508], ["O", "4e", 0.2487, 0.666, 0.0965], ["O", "4e", 0.3833, 0.2371, 0.3009], ["O", "4e", 0.3798, 0.612, 0.801], ["O", "4e", 0.4719, 0.6009, 0.3784]], "relaxed_in": "r²SCAN+U (U = 1 eV on V)", "starting_structure": "a calculated one from the Materials Project", "slab": {"atoms": 132, "thickness_A": 25.3, "surface_cell": {"a": 7.03, "b": 9.02, "gamma": 112.8}}}, "values": {"surface_energy_J_per_m2": 1.04, "ionisation_energy_eV": 4.3, "electron_affinity_eV": 1.95, "ionisation_energy_hse06_eV": 4.82, "electron_affinity_hse06_eV": 1.45, "gap_at_face_eV": 1.31, "empty_surface_states_below_conduction_bottom_eV": 1.05, "tensile_surface_stress_averaged_over_directions_N_per_m": -0.5, "outer_atoms_move_out_from_slab_middle_A": {"Zn": -0.45}, "moment_within_spheres_of_topmost_atoms_μB": {"V": 2.21}, "their_moment_within_spheres_in_the_crystal_μB": {"V": 2.27}}, "ground_state": {"method": "r²SCAN+U", "program": "dft", "energy_above_hull_meV_per_atom": 14, "magnetic_order": "antiferromagnetic"}, "notes_on_the_results": {"notes": ["The remaining notes are on the crystal's structure and ground state.", "Learned potentials relaxed some other structures of this formula and put them higher, and DFT didn't calculate them, so one may still be lower."]}, "run_times": {"this_property": ["The learned potential PET-OMat, first guess at the structure, which DFT may not use (44 atoms): 12 s on 4 vCPUs (Intel Xeon).", "The learned potential PET-OMat, screening and relaxations of candidate slabs, 4 runs: from 2.9 min (at most 96 atoms, 1 face) to 21 min (at most 200 atoms, 9 faces) on 16 vCPUs (AMD EPYC), summing to 38 min.", "r²SCAN+U relaxation in a fixed cell, 5 runs (spin-polarised, cell with vacuum): from 72 s (88 atoms, 4 k-points, 5 steps) to 2.4 min (132 atoms, 4 k-points, 7 steps) on 16 vCPUs (AMD EPYC), summing to 8.5 min.", "r²SCAN+U single point, 10 runs (spin-polarised): from 27 s (44 atoms, 3×3×3 k-mesh) to 3.1 min (88 atoms, 9 k-points, cell with vacuum) on 16 vCPUs, summing to 13 min.", "r²SCAN+U single point with band energies, 3 runs (spin-polarised): from 20 s (44 atoms, 20 k-points, bands at 1 k-point) to 5.0 min (132 atoms, 9 k-points, bands at 17 k-points, cell with vacuum) on 16 vCPUs (AMD EPYC), summing to 9.8 min.", "HSE06 single point, 3 runs (spin-polarised): from 95 s (44 atoms, 20 k-points) to 5.0 min (88 atoms, 4 k-points, cell with vacuum) on 16 vCPUs (AMD EPYC), summing to 9.1 min.", "Together these used 21 vCPU-hours.", "These runs were for 3 cuts of its faces together."]}}